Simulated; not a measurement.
{"formula": "C5H6ClN3", "space_group": "P2_1/c", "property": "orbital make-up of the electronic states", "method": {"name": "r²SCAN+rVV10, with Löwdin's projections of the states", "program": "our DFT code", "known_error": "In our tests on 61 crystals, our DFT code and VASP agreed within 0.05 eV on a centre and 1 point on a share nine times in ten, but another choice of orbitals often changes a share by 10 to 60% of itself, and typically moves a centre by 0.1 eV, or by 0.3 for an early metal's d and 0.7 for a metal's p."}, "notes": ["Our DFT code projects the states on free atoms' orbitals, made orthogonal by Löwdin's method, and our own script averages over energy, so counts and shares are approximate.", "A shell's centre is the mean energy of the middle 80% of its filled states, over all its element's atoms, and its marks are the means around their 10% and 90% points. Its count includes its share of the bonds, so a formally empty shell has one too.", "Energies are from the valence-band top, and states are counted down to −12 eV. A shell may have gaps between its marks, so its centre is a mean and needn't be a level. Weight in a distant band can pull a mark far out, and the centre too.", "The shares of the highest filled and the lowest empty state are means over any states that are degenerate with them. Those within 0.3 eV can differ, since a flatter band nearby can outweigh that state.", "The rest of the states lies in shells that aren't named, such as most elements' outer s, or in no orbital, as between the atoms.", "The remaining notes are on the crystal's structure and ground state.", "In a crystal of molecules, the gap in r²SCAN+rVV10 was typically 35 to 45% narrower than by G₀W₀ in our tests."], "caution": "Some of these results are doubtful; see the notes after them.", "values": {"filled_shells": {"C 2p": {"electrons_per_atom": 2.7, "centre_eV": -5.44, "lower_mark_eV": -10.1, "upper_mark_eV": -1.2}, "H 1s": {"electrons_per_atom": 0.6, "centre_eV": -6.56, "lower_mark_eV": -10.2, "upper_mark_eV": -3.2}, "N 2p": {"electrons_per_atom": 3.7, "centre_eV": -4.62, "lower_mark_eV": -9.3, "upper_mark_eV": -0.8}, "Cl 3p": {"electrons_per_atom": 5.1, "centre_eV": -3.77, "lower_mark_eV": -7.0, "upper_mark_eV": -1.7}}, "shares_within_0.3_eV_of_the_valence_band_top_percent": {"C 2p": 47, "N 2p": 42, "Cl 3p": 6, "H 1s": 3, "the rest": 2}, "shares_within_0.3_eV_of_the_conduction_band_bottom_percent": {"C 2p": 70, "N 2p": 20, "Cl 3p": 2, "H 1s": 1, "the rest": 7}, "shares_of_the_highest_filled_state_percent": {"C 2p": 50, "N 2p": 41, "Cl 3p": 4, "H 1s": 3, "the rest": 1}, "shares_of_the_lowest_empty_state_percent": {"C 2p": 71, "N 2p": 21, "Cl 3p": 1, "H 1s": 1, "the rest": 7}}, "structure": {"cell": {"a": 11.508, "b": 3.751, "c": 13.732, "beta": 104.25}, "sites": [["C", "4e", 0.11, 0.0986, 0.1152], ["C", "4e", 0.1296, 0.561, 0.7097], ["C", "4e", 0.2039, 0.1193, 0.0701], ["C", "4e", 0.2429, 0.6917, 0.7525], ["C", "4e", 0.3179, 0.5161, 0.6192], ["H", "4e", 0.0231, 0.206, 0.0776], ["H", "4e", 0.0581, 0.5852, 0.7477], ["H", "4e", 0.262, 0.676, 0.325], ["H", "4e", 0.4006, 0.0824, 0.0034], ["H", "4e", 0.4417, 0.0506, 0.8124], ["H", "4e", 0.4951, 0.0806, 0.3701], ["N", "4e", 0.335, 0.6722, 0.7093], ["N", "4e", 0.4131, 0.0183, 0.0774], ["N", "4e", 0.4775, 0.158, 0.8817], ["Cl", "4e", 0.1842, 0.1941, 0.4515]], "relaxed_in": "r²SCAN+rVV10", "starting_structure": "a measured one from the Crystallography Open Database"}, "ground_state": {"method": "r²SCAN+rVV10", "program": "our DFT code", "energy_above_hull_meV_per_atom": 318, "magnetic_order": "none"}, "notes_on_the_results": {"notes": ["What a shell has below the lowest energy that is counted, as in the 2s bands of N, O and F, is left out, so its count can be short. That limit may run through a band here, so the marks and centres of C 2p and H 1s may depend on it.", "The remaining notes are on the crystal's structure and ground state.", "Its volume ends 7% smaller than in the measured structure from which it began. The calculation leaves out thermal and zero-point expansion.", "Another structure of this formula, in space group P2_1/c too, made of separate C₅H₆N₃Cl molecules whose atoms are bonded differently, lies 101 meV per atom below the crystal."]}, "run_times": {"this_property": ["Our DFT code, r²SCAN+rVV10 single point with density of states (60 atoms, 63 k-points, 375-point k-mesh for the density of states): 2.2 min on 16 vCPUs (Intel Xeon)."]}}